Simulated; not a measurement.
{"formula": "Sr4As2Se", "space_group": "Fd-3m", "property": "Bader charges", "method": {"name": "r²SCAN+rVV10, with Bader's analysis of the density", "program": "our DFT code", "known_error": "In our tests on over 100 crystals, our DFT code's and VASP's mean charges of an element differed by 0.01 e in the median, and by about 0.3 e at most, in perchlorates, where our DFT code's match a calculation with all the electrons."}, "notes": ["A Bader charge is not an oxidation state: in a salt it's usually smaller, and in an alloy it also counts how the atoms share the space.", "Our own script averages the atoms' charges, and gives any maximum of the density on a bond between two like atoms of a non-metal or metalloid to those atoms.", "The remaining notes are on the crystal's structure and ground state.", "The gap in r²SCAN+rVV10 is typically 20 to 30% too narrow, by our tests."], "structure": {"origin_choice": 2, "cell": {"a": 12.915}, "sites": [["Sr", "32e", 0.2375, 0.2375, 0.2375], ["As", "16c", 0, 0, 0], ["Se", "8b", 0.375, 0.375, 0.375]], "relaxed_in": "r²SCAN+rVV10", "starting_structure": "a calculated one from the Alexandria database"}, "values": {"mean_charges_e": {"Sr": 1.43, "As": -2.08, "Se": -1.58}, "mean_basin_volumes_Å3": {"Sr": 24.1, "As": 53.8, "Se": 65.1}}, "ground_state": {"method": "r²SCAN+rVV10", "program": "our DFT code", "energy_above_hull_meV_per_atom": 127, "magnetic_order": "none"}, "run_times": {"this_property": ["Our DFT code, r²SCAN+rVV10 single point with Bader charges (14 atoms, 4×4×4 k-mesh): 31 s on 4 vCPUs (AMD EPYC)."]}}